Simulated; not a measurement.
{"formula": "Na2InPuBr8", "space_group": "P2/m", "property": "orbital make-up of the electronic states", "method": {"name": "r²SCAN+U (U = 1 eV on Pu), with Löwdin's projections of the states", "program": "dft", "known_error": "We haven't tested it with a U on an f shell, and without a U another choice of orbitals often changes a share by 10 to 60% of itself, and typically moves a centre by 0.1 eV, or by 0.3 for an early metal's d and 0.7 for a metal's p."}, "notes": ["The DFT code projects the states on free atoms' orbitals, made orthogonal by Löwdin's method, and our own script averages over energy, so counts and shares are approximate.", "A shell's centre is the mean energy of the middle 80% of its filled states, over all its element's atoms, and its marks are the means around their 10% and 90% points. Its count includes its share of the bonds, so a formally empty shell has one too.", "Energies are from the valence-band top, and states are counted down to −12 eV, or −17 for In 5s, In 5p, Pu 6d and Br 4p. A shell may have gaps between its marks, so its centre is a mean and needn't be a level. Weight in a distant band can pull a mark far out, and the centre too.", "The U lowers the filled states of the shell that it acts on and raises the empty ones, so these figures depend on its size.", "In reality the 5f states of Pu are much changed by spin–orbit coupling and by correlation, which are left out, so their figures are only a rough guide.", "The shares of the highest filled and the lowest empty state are means over any states that are degenerate with them. Those within 0.3 eV can differ, since a flatter band nearby can outweigh that state.", "The rest of the states lies in shells that aren't named, such as most elements' outer s, or in no orbital, as between the atoms. Most metals' empty p shells aren't projected on, so their neighbours' counts and shares take in part of that weight.", "The d shell of Pu is wide enough to take in part of the neighbours' states, so its weight in the filled states can be too high.", "These states are calculated without spin–orbit coupling, which would split Br 4p and In 5p.", "The remaining notes are on the crystal's structure and ground state.", "With spin–orbit coupling a gap in r²SCAN+U is usually too narrow, so it needn't be nearer the real one than the gap without.", "r²SCAN+U can choose the wrong magnetic order, or give one to a crystal that really has none."], "caution": "The crystal's structure or ground state is in some doubt; see the notes after the results.", "values": {"filled_shells": {"In 5s": {"electrons_per_atom": 0.9, "centre_eV": -6.01, "lower_mark_eV": -13.3, "upper_mark_eV": -5.3}, "In 5p": {"electrons_per_atom": 1.4, "centre_eV": null, "lower_mark_eV": null, "upper_mark_eV": -2.8}, "Pu 6d": {"electrons_per_atom": 1.8, "centre_eV": null, "lower_mark_eV": null, "upper_mark_eV": -1.5}, "Pu 5f": {"electrons_per_atom": 5.3, "centre_eV": -0.52, "lower_mark_eV": -1.7, "upper_mark_eV": 0.0}, "Br 4p": {"electrons_per_atom": 5.4, "centre_eV": -1.81, "lower_mark_eV": -3.3, "upper_mark_eV": -0.9}}, "shares_within_0.3_eV_of_the_valence_band_top_percent": {"Pu 5f": 81, "Br 4p": 18, "the rest": 1}, "shares_within_0.3_eV_of_the_conduction_band_bottom_percent": {"Pu 5f": 80, "Br 4p": 10, "In 5s": 6, "Pu 6d": 2, "the rest": 3}, "shares_of_the_highest_filled_state_percent": {"Pu 5f": 97, "Br 4p": 2}, "shares_of_the_lowest_empty_state_percent": {"Pu 5f": 83, "Br 4p": 7, "In 5s": 5, "Pu 6d": 2, "the rest": 3}}, "structure": {"cell": {"a": 6.625, "b": 8.552, "c": 6.876, "beta": 93.58}, "sites": [["Na", "2i", 0, 0.2439, 0], ["In", "1g", 0.5, 0, 0.5], ["Pu", "1h", 0.5, 0.5, 0.5], ["Br", "2m", 0.2608, 0, 0.1803], ["Br", "2n", 0.2398, 0.5, 0.1596], ["Br", "4o", 0.2728, 0.2351, 0.651]], "relaxed_in": "r²SCAN+U (U = 1 eV on Pu)", "starting_structure": "a calculated one from the Alexandria database"}, "ground_state": {"method": "r²SCAN+U", "program": "dft", "energy_above_hull_meV_per_atom": 36, "magnetic_order": "antiferromagnetic", "kind_of_order_is_decided_in_this_method": false}, "notes_on_the_results": {"notes": ["Part of In 5p lies far down, among the s bands, which pull its lower mark down to −14.3 eV, and can pull its centre too, which comes out at −6.57 eV, so neither is given as a value.", "Part of Pu 6d lies far down, among the s bands, which pull its lower mark down to −14.2 eV, and can pull its centre too, which comes out at −4.58 eV, so neither is given as a value.", "The remaining notes are on the crystal's structure and ground state.", "The ground state's moments on plutonium are the spins alone, without the orbital moments that spin–orbit coupling brings. The real moments on plutonium, and their order, may be quite different, or they may vanish.", "The magnetic order is undecided, since the lowest states are too close to rank with confidence.", "The electrons with a U may settle in several states, and this is the lowest that a search found in this cell."]}, "run_times": {"this_property": ["r²SCAN+U single point with density of states (24 atoms, 36 k-points, 288-point k-mesh for the density of states, spin-polarised): 2.3 min on 16 vCPUs (Intel Xeon)."]}}